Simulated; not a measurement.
{"material": "amorphous Si₀.₆Zr₀.₄O₂ on Ge", "family": "amorphous insulators on silicon, germanium and other cubic channels", "design": {"channel": "Ge", "host": "Si", "guest": "Zr", "share": 0.4, "nitrogen": 0}, "what": "one periodic stack of amorphous Si₀.₆Zr₀.₄O₂ and Ge(001), with two interfaces", "formula": "Zr18Ge88O106Si27", "method": "A stack is periodic, with two abrupt interfaces on Ge(001), and has no native oxide, interlayer, hydrogen or fixed charge. The insulator has just enough extra anions to take the electrons of the faces' cut bonds. The insulator was melted and quenched between the faces by the learned potential PET-MAD, with every mass set to 25 u, under restraints that keep the channel whole, its back bonds free of anions, the anions apart and the film unpolarised. Then r²SCAN relaxed it for up to about eight steps at one k-point, with the channel's inner planes held, and lined up the two sides by the potentials at their atoms. The insulator's edges are medians over 6 cells of the glass alone, which PET-MAD quenched and r²SCAN relaxed. They are from PBE0 with 1/ε∞ of exact exchange, in one snapshot of PET-MAD's zero-point and 300 K vibrations. The channel's edges are HSE06's at r²SCAN's lattice, with the valence edge raised as spin–orbit coupling raises r²SCAN's. The code is our DFT code, but for the channel's lattice and spin–orbit shift and the glass's ε∞, which are VASP's.", "check_against_measurements": {"summary": "This method failed its check, against internal photoemission from one group on 12 channels and photoemission from seven groups on silicon. Between channels, a change in the insulator's conduction edge over the channel's valence edge was 0.68 eV off (root mean square), where 0.5 was allowed and predicting no change gives 0.70. A change of insulator was 0.69 eV off for electrons, against 0.64, and 0.87 for holes, against 0.92. Without silica, both were about twice as far off as predicting no change. Against internal photoemission, the conduction edges of insulators other than silica lay 0.5 eV too low on silicon, on average, and 0.5 eV too high on germanium. Barriers for holes were 0.7 eV too high on average, and Al₂O₃'s and HfO₂'s on silicon 0.9 to 2.3 eV too high. Nine of the alloy channels weren't compared, SiGe among them. The channel's gap, which the barrier for electrons subtracts, is unchecked, as are the density, the permittivity and the bonds.", "properties": {}}, "caveats": ["The potential feels no long-range field, and it sets where the ions near the interface end up, and so the interface's dipole. Melting eight pairs again in r²SCAN moved their mean barriers by up to 0.7 eV, and the standard errors leave that out.", "A stack has a gap if r²SCAN gives it over 0.3 eV at its one k-point. The others are averaged in, and the mean is unsound if they are the majority.", "By our own rule, a cell is partly crystallised if its cations' strongest Bragg peak is over half a perfect crystal's. Glassy ones have 0.15 to 0.4 of it, and some lie between.", "The hybrid's gaps of these glasses can miss those of real films by about 2 eV either way. Silica's is 9.9 eV against a measured 8.9 (Afanas'ev and Stesmans, 2000)."], "this_stack": {"electron_barrier_ev": 3.282, "hole_barrier_ev": 3.854, "r2scan_gap_at_one_k_point_ev": 0.836}, "mean_of_all_stacks": {"electron_barrier_ev": 3.437, "hole_barrier_ev": 3.695, "percent_with_a_gap": 70.0}, "partly_crystallised": false, "strongest_bragg_peak_of_the_cations": 0.21, "mean_atom_of_the_channel_faces": {"bonds_to_insulator_anions": 2.062, "bonds_to_insulator_cations": 0.0, "bonds_along_the_face": 0.0, "share_with_under_four_bonds": 0.0}, "largest_force_left_ev_angstrom": 0.244, "quench_ps": 13.8, "structure_from_learned_potential": {"lattice_angstrom": [[11.361, 0.0, 0.0], [0.0, 11.361, 0.0], [0.0, 0.0, 32.858]], "sites_fractional": [["Ge", 0.9833, 0.9939, 0.4389], ["Ge", 0.2655, 0.2482, 0.4244], ["Ge", 0.9653, 0.4605, 0.4355], ["Ge", 0.2557, 0.7331, 0.4473], ["Ge", 0.5537, 0.0462, 0.4347], ["Ge", 0.758, 0.255, 0.4279], ["Ge", 0.4713, 0.4617, 0.4278], ["Ge", 0.7859, 0.7618, 0.4268], ["Ge", 0.119, 0.3693, 0.3899], ["Ge", 0.3932, 0.1178, 0.3876], ["Ge", 0.1343, 0.8735, 0.3995], ["Ge", 0.3641, 0.619, 0.3924], ["Ge", 0.6292, 0.3774, 0.3866], ["Ge", 0.8818, 0.1228, 0.3885], ["Ge", 0.6317, 0.8781, 0.3925], ["Ge", 0.8866, 0.6155, 0.3867], ["Ge", 0.0004, 0.2485, 0.3453], ["Ge", 0.2533, 0.9939, 0.3494], ["Ge", 0.0122, 0.7538, 0.3486], ["Ge", 0.2435, 0.4985, 0.3468], ["Ge", 0.5043, 0.2513, 0.3445], ["Ge", 0.7508, 0.9993, 0.3463], ["Ge", 0.4976, 0.7499, 0.3499], ["Ge", 0.752, 0.5029, 0.3447], ["Ge", 0.125, 0.125, 0.3025], ["Ge", 0.375, 0.375, 0.3025], ["Ge", 0.125, 0.625, 0.3025], ["Ge", 0.375, 0.875, 0.3025], ["Ge", 0.625, 0.125, 0.3025], ["Ge", 0.875, 0.375, 0.3025], ["Ge", 0.625, 0.625, 0.3025], ["Ge", 0.875, 0.875, 0.3025], ["Ge", 0.0, 0.0, 0.2593], ["Ge", 0.25, 0.25, 0.2593], ["Ge", 0.0, 0.5, 0.2593], ["Ge", 0.25, 0.75, 0.2593], ["Ge", 0.5, 0.0, 0.2593], ["Ge", 0.75, 0.25, 0.2593], ["Ge", 0.5, 0.5, 0.2593], ["Ge", 0.75, 0.75, 0.2593], ["Ge", 0.125, 0.375, 0.2161], ["Ge", 0.375, 0.125, 0.2161], ["Ge", 0.125, 0.875, 0.2161], ["Ge", 0.375, 0.625, 0.2161], ["Ge", 0.625, 0.375, 0.2161], ["Ge", 0.875, 0.125, 0.2161], ["Ge", 0.625, 0.875, 0.2161], ["Ge", 0.875, 0.625, 0.2161], ["Ge", 0.0, 0.25, 0.1729], ["Ge", 0.25, 0.0, 0.1729], ["Ge", 0.0, 0.75, 0.1729], ["Ge", 0.25, 0.5, 0.1729], ["Ge", 0.5, 0.25, 0.1729], ["Ge", 0.75, 0.0, 0.1729], ["Ge", 0.5, 0.75, 0.1729], ["Ge", 0.75, 0.5, 0.1729], ["Ge", 0.125, 0.125, 0.1297], ["Ge", 0.375, 0.375, 0.1297], ["Ge", 0.125, 0.625, 0.1297], ["Ge", 0.375, 0.875, 0.1297], ["Ge", 0.625, 0.125, 0.1297], ["Ge", 0.875, 0.375, 0.1297], ["Ge", 0.625, 0.625, 0.1297], ["Ge", 0.875, 0.875, 0.1297], ["Ge", 0.001, 0.0018, 0.084], ["Ge", 0.2449, 0.2571, 0.0867], ["Ge", 0.9921, 0.5071, 0.0868], ["Ge", 0.2519, 0.7541, 0.0839], ["Ge", 0.4957, 0.0034, 0.0865], ["Ge", 0.7525, 0.2569, 0.0861], ["Ge", 0.4948, 0.5077, 0.0853], ["Ge", 0.7465, 0.76, 0.0858], ["Ge", 0.1234, 0.3914, 0.0447], ["Ge", 0.3674, 0.1285, 0.046], ["Ge", 0.1315, 0.8819, 0.0398], ["Ge", 0.3832, 0.64, 0.0377], ["Ge", 0.6273, 0.3876, 0.0452], ["Ge", 0.8853, 0.1423, 0.0416], ["Ge", 0.6263, 0.8908, 0.0416], ["Ge", 0.8772, 0.6413, 0.0442], ["Ge", 0.0255, 0.2576, 0.9956], ["Ge", 0.243, 0.022, 0.9936], ["Ge", 0.0263, 0.7334, 0.999], ["Ge", 0.235, 0.5235, 0.0005], ["Ge", 0.5158, 0.2412, 0.008], ["Ge", 0.7315, 0.0466, 0.0028], ["Ge", 0.5263, 0.7595, 0.9925], ["Ge", 0.7257, 0.543, 0.0047], ["O", 0.6286, 0.1527, 0.9854], ["O", 0.9754, 0.8883, 0.8262], ["O", 0.1737, 0.3117, 0.697], ["Si", 0.8377, 0.6094, 0.7592], ["Si", 0.4519, 0.8072, 0.804], ["O", 0.3114, 0.4467, 0.5179], ["Si", 0.8385, 0.0121, 0.9106], ["Si", 0.5372, 0.6099, 0.5899], ["O", 0.7079, 0.5979, 0.7319], ["Si", 0.6187, 0.265, 0.5547], ["O", 0.4827, 0.5756, 0.5464], ["Zr", 0.7701, 0.1584, 0.6217], ["O", 0.5504, 0.4166, 0.6704], ["O", 0.2358, 0.6234, 0.5764], ["Si", 0.393, 0.9521, 0.7375], ["Zr", 0.7129, 0.8353, 0.6151], ["O", 0.9857, 0.0503, 0.4899], ["O", 0.0645, 0.0021, 0.7643], ["Zr", 0.7348, 0.7011, 0.5244], ["O", 0.301, 0.4415, 0.6272], ["O", 0.5182, 0.4984, 0.4768], ["O", 0.9938, 0.6716, 0.8359], ["O", 0.427, 0.8235, 0.7555], ["Si", 0.5548, 0.4064, 0.8804], ["O", 0.419, 0.128, 0.6363], ["O", 0.2966, 0.2392, 0.9196], ["O", 0.4967, 0.8261, 0.9438], ["O", 0.0609, 0.4403, 0.848], ["Si", 0.0078, 0.2037, 0.6053], ["Zr", 0.5795, 0.5404, 0.7876], ["Zr", 0.9252, 0.2431, 0.8773], ["O", 0.8389, 0.8851, 0.8906], ["O", 0.9322, 0.1457, 0.6425], ["O", 0.0113, 0.269, 0.9398], ["Si", 0.6105, 0.1363, 0.8814], ["Zr", 0.7128, 0.198, 0.7212], ["O", 0.6563, 0.1561, 0.4522], ["O", 0.2054, 0.6767, 0.4953], ["O", 0.1609, 0.1736, 0.9876], ["O", 0.4502, 0.4875, 0.7447], ["O", 0.5518, 0.9419, 0.6214], ["O", 0.1702, 0.0027, 0.8407], ["Zr", 0.2322, 0.8167, 0.5594], ["O", 0.0135, 0.5043, 0.4839], ["Si", 0.9922, 0.7671, 0.7993], ["Si", 0.0486, 0.0061, 0.8134], ["O", 0.4035, 0.8778, 0.5376], ["O", 0.1105, 0.2362, 0.8625], ["O", 0.3857, 0.3059, 0.7079], ["O", 0.512, 0.3448, 0.5384], ["O", 0.8896, 0.8694, 0.4429], ["O", 0.1443, 0.9364, 0.527], ["O", 0.8703, 0.3127, 0.8207], ["O", 0.9358, 0.5148, 0.7751], ["O", 0.8341, 0.7142, 0.5873], ["O", 0.0452, 0.7873, 0.574], ["O", 0.5731, 0.1239, 0.8345], ["O", 0.7673, 0.5055, 0.6585], ["Si", 0.7809, 0.505, 0.9145], ["Zr", 0.903, 0.5071, 0.8351], ["O", 0.1439, 0.8105, 0.8829], ["Si", 0.6679, 0.4108, 0.6408], ["Zr", 0.2773, 0.2838, 0.6514], ["Si", 0.2974, 0.585, 0.6206], ["O", 0.2601, 0.3745, 0.8061], ["O", 0.553, 0.9057, 0.8147], ["O", 0.7817, 0.5269, 0.534], ["Si", 0.7737, 0.6205, 0.6857], ["O", 0.9063, 0.2948, 0.588], ["Si", 0.9412, 0.2346, 0.7866], ["O", 0.0201, 0.1028, 0.5688], ["O", 0.8722, 0.2114, 0.7458], ["O", 0.8405, 0.3934, 0.8903], ["O", 0.7429, 0.2923, 0.6679], ["O", 0.0047, 0.5526, 0.5628], ["Si", 0.1283, 0.8931, 0.7399], ["Zr", 0.1485, 0.1494, 0.9211], ["O", 0.4637, 0.9771, 0.6964], ["O", 0.6429, 0.5, 0.9029], ["O", 0.7998, 0.9837, 0.601], ["O", 0.4301, 0.64, 0.6204], ["O", 0.1677, 0.994, 0.946], ["O", 0.1969, 0.1725, 0.4643], ["Zr", 0.1455, 0.1593, 0.5215], ["O", 0.5029, 0.6768, 0.8104], ["Si", 0.5575, 0.0391, 0.795], ["Si", 0.4527, 0.4614, 0.5191], ["O", 0.8772, 0.7454, 0.7721], ["O", 0.2543, 0.9497, 0.7296], ["Zr", 0.9703, 0.7689, 0.8921], ["O", 0.5906, 0.7832, 0.4991], ["Si", 0.1384, 0.3385, 0.8267], ["O", 0.8354, 0.8481, 0.5243], ["O", 0.2313, 0.6505, 0.6569], ["O", 0.6188, 0.5078, 0.6061], ["Zr", 0.8823, 0.3933, 0.5312], ["Zr", 0.1528, 0.5155, 0.5262], ["Si", 0.4429, 0.9536, 0.9286], ["O", 0.2867, 0.9247, 0.5996], ["O", 0.1146, 0.7846, 0.7741], ["O", 0.7698, 0.6628, 0.4666], ["O", 0.7411, 0.2786, 0.5301], ["O", 0.9015, 0.6242, 0.7096], ["O", 0.547, 0.0389, 0.91], ["O", 0.5752, 0.1318, 0.5643], ["O", 0.343, 0.944, 0.8934], ["O", 0.6477, 0.0938, 0.6695], ["O", 0.8589, 0.3514, 0.4587], ["Zr", 0.4144, 0.0353, 0.5752], ["Zr", 0.9688, 0.9385, 0.5438], ["O", 0.805, 0.4876, 0.9623], ["O", 0.3893, 0.0113, 0.97], ["Zr", 0.2465, 0.4016, 0.7428], ["O", 0.6558, 0.0741, 0.7618], ["O", 0.3731, 0.3479, 0.4433], ["O", 0.6596, 0.3023, 0.6028], ["O", 0.97, 0.7702, 0.9516], ["O", 0.3837, 0.8148, 0.4602], ["O", 0.6095, 0.3259, 0.7415], ["Si", 0.2453, 0.8892, 0.8623], ["O", 0.085, 0.3283, 0.5292], ["O", 0.6128, 0.7295, 0.5794], ["O", 0.9587, 0.1189, 0.8186], ["O", 0.7326, 0.7441, 0.6663], ["O", 0.0735, 0.2899, 0.7834], ["Si", 0.5026, 0.3846, 0.7147], ["O", 0.4232, 0.4257, 0.8976], ["O", 0.9655, 0.0778, 0.9022], ["O", 0.7509, 0.5755, 0.8035], ["O", 0.5047, 0.9981, 0.4826], ["O", 0.4292, 0.0506, 0.7718], ["O", 0.4603, 0.3296, 0.9686], ["O", 0.8011, 0.0024, 0.9573], ["O", 0.9991, 0.6422, 0.6374], ["O", 0.2645, 0.4486, 0.9547], ["O", 0.6317, 0.6481, 0.9805], ["Si", 0.3598, 0.3584, 0.9352], ["Si", 0.9707, 0.6685, 0.5907], ["Zr", 0.0857, 0.6583, 0.6895], ["O", 0.129, 0.6251, 0.9827], ["O", 0.8548, 0.6105, 0.8921], ["O", 0.5938, 0.2726, 0.8931], ["O", 0.1404, 0.2401, 0.6166], ["O", 0.3282, 0.8256, 0.8283], ["O", 0.5606, 0.4283, 0.8321], ["Si", 0.5176, 0.0373, 0.6565], ["O", 0.0759, 0.8329, 0.7001], ["Si", 0.4756, 0.8608, 0.4948], ["O", 0.2998, 0.1383, 0.5492], ["O", 0.1677, 0.5435, 0.7294], ["O", 0.7578, 0.117, 0.8869]]}, "structure_after_r2scan": {"lattice_angstrom": [[11.361, 0.0, 0.0], [0.0, 11.361, 0.0], [0.0, 0.0, 32.858]], "sites_fractional": [["Ge", 0.9856, 0.9932, 0.4313], ["Ge", 0.2668, 0.2442, 0.4226], ["Ge", 0.9613, 0.4577, 0.4319], ["Ge", 0.2484, 0.7329, 0.4426], ["Ge", 0.5484, 0.0419, 0.4345], ["Ge", 0.7511, 0.2504, 0.4254], ["Ge", 0.4729, 0.4584, 0.4272], ["Ge", 0.7945, 0.7687, 0.4301], ["Ge", 0.1183, 0.3652, 0.3896], ["Ge", 0.3918, 0.1139, 0.3864], ["Ge", 0.1323, 0.8691, 0.3958], ["Ge", 0.3644, 0.6153, 0.3926], ["Ge", 0.6271, 0.3772, 0.3852], ["Ge", 0.8753, 0.1209, 0.3855], ["Ge", 0.635, 0.8775, 0.3943], ["Ge", 0.8836, 0.6201, 0.3872], ["Ge", 0.9991, 0.247, 0.344], ["Ge", 0.2524, 0.9929, 0.3474], ["Ge", 0.0088, 0.7518, 0.3466], ["Ge", 0.2429, 0.4967, 0.3463], ["Ge", 0.5022, 0.2494, 0.3437], ["Ge", 0.7467, 0.9958, 0.3449], ["Ge", 0.4988, 0.7492, 0.3502], ["Ge", 0.7516, 0.5039, 0.3443], ["Ge", 0.125, 0.125, 0.3025], ["Ge", 0.375, 0.375, 0.3025], ["Ge", 0.125, 0.625, 0.3025], ["Ge", 0.375, 0.875, 0.3025], ["Ge", 0.625, 0.125, 0.3025], ["Ge", 0.875, 0.375, 0.3025], ["Ge", 0.625, 0.625, 0.3025], ["Ge", 0.875, 0.875, 0.3025], ["Ge", 0.0, 0.0, 0.2593], ["Ge", 0.25, 0.25, 0.2593], ["Ge", 0.0, 0.5, 0.2593], ["Ge", 0.25, 0.75, 0.2593], ["Ge", 0.5, 0.0, 0.2593], ["Ge", 0.75, 0.25, 0.2593], ["Ge", 0.5, 0.5, 0.2593], ["Ge", 0.75, 0.75, 0.2593], ["Ge", 0.125, 0.375, 0.2161], ["Ge", 0.375, 0.125, 0.2161], ["Ge", 0.125, 0.875, 0.2161], ["Ge", 0.375, 0.625, 0.2161], ["Ge", 0.625, 0.375, 0.2161], ["Ge", 0.875, 0.125, 0.2161], ["Ge", 0.625, 0.875, 0.2161], ["Ge", 0.875, 0.625, 0.2161], ["Ge", 0.0, 0.25, 0.1729], ["Ge", 0.25, 0.0, 0.1729], ["Ge", 0.0, 0.75, 0.1729], ["Ge", 0.25, 0.5, 0.1729], ["Ge", 0.5, 0.25, 0.1729], ["Ge", 0.75, 0.0, 0.1729], ["Ge", 0.5, 0.75, 0.1729], ["Ge", 0.75, 0.5, 0.1729], ["Ge", 0.125, 0.125, 0.1297], ["Ge", 0.375, 0.375, 0.1297], ["Ge", 0.125, 0.625, 0.1297], ["Ge", 0.375, 0.875, 0.1297], ["Ge", 0.625, 0.125, 0.1297], ["Ge", 0.875, 0.375, 0.1297], ["Ge", 0.625, 0.625, 0.1297], ["Ge", 0.875, 0.875, 0.1297], ["Ge", 0.9999, 0.0001, 0.0848], ["Ge", 0.2449, 0.2548, 0.0866], ["Ge", 0.9929, 0.5046, 0.0875], ["Ge", 0.2514, 0.7512, 0.0845], ["Ge", 0.4933, 0.0023, 0.0867], ["Ge", 0.7514, 0.2552, 0.087], ["Ge", 0.494, 0.5056, 0.0863], ["Ge", 0.7457, 0.7584, 0.0862], ["Ge", 0.1171, 0.3836, 0.0441], ["Ge", 0.3636, 0.1243, 0.0449], ["Ge", 0.1264, 0.8752, 0.0407], ["Ge", 0.3776, 0.6307, 0.038], ["Ge", 0.6211, 0.3798, 0.0463], ["Ge", 0.8757, 0.1335, 0.0424], ["Ge", 0.6171, 0.8817, 0.0417], ["Ge", 0.8732, 0.634, 0.0449], ["Ge", 0.0143, 0.2458, 0.9974], ["Ge", 0.2393, 0.01, 0.9964], ["Ge", 0.0215, 0.7251, 0.0006], ["Ge", 0.2278, 0.5157, 0.0008], ["Ge", 0.5119, 0.2349, 0.0078], ["Ge", 0.7201, 0.037, 0.0048], ["Ge", 0.5209, 0.744, 0.9932], ["Ge", 0.7213, 0.5321, 0.0072], ["O", 0.6222, 0.1443, 0.9846], ["O", 0.9534, 0.8548, 0.8303], ["O", 0.1258, 0.2503, 0.6924], ["Si", 0.8257, 0.5767, 0.7627], ["Si", 0.4306, 0.7779, 0.8081], ["O", 0.3047, 0.4403, 0.511], ["Si", 0.823, 0.9859, 0.9139], ["Si", 0.5133, 0.5903, 0.5916], ["O", 0.6956, 0.5599, 0.7369], ["Si", 0.6154, 0.2593, 0.5533], ["O", 0.4752, 0.5454, 0.5476], ["Zr", 0.7018, 0.1238, 0.6228], ["O", 0.5193, 0.3875, 0.669], ["O", 0.2068, 0.6002, 0.5724], ["Si", 0.3636, 0.9231, 0.7427], ["Zr", 0.6896, 0.7917, 0.6203], ["O", 0.9871, 0.0665, 0.479], ["O", 0.0268, 0.967, 0.7669], ["Zr", 0.6984, 0.6988, 0.5242], ["O", 0.257, 0.4131, 0.621], ["O", 0.5216, 0.4805, 0.4772], ["O", 0.9802, 0.6398, 0.8392], ["O", 0.4038, 0.7953, 0.7596], ["Si", 0.5419, 0.3799, 0.881], ["O", 0.3599, 0.1083, 0.6402], ["O", 0.2793, 0.2254, 0.9223], ["O", 0.4844, 0.8004, 0.9436], ["O", 0.047, 0.4088, 0.8477], ["Si", 0.9652, 0.1903, 0.5924], ["Zr", 0.5675, 0.5197, 0.7902], ["Zr", 0.9061, 0.2143, 0.8812], ["O", 0.8187, 0.8596, 0.8936], ["O", 0.8749, 0.1382, 0.6252], ["O", 0.9928, 0.2482, 0.9415], ["Si", 0.5961, 0.11, 0.8825], ["Zr", 0.6693, 0.1663, 0.7227], ["O", 0.6515, 0.152, 0.4505], ["O", 0.2012, 0.6765, 0.4912], ["O", 0.1458, 0.1592, 0.9898], ["O", 0.4616, 0.4839, 0.7433], ["O", 0.4895, 0.9323, 0.6211], ["O", 0.148, 0.9715, 0.8408], ["Zr", 0.1932, 0.7877, 0.5471], ["O", 0.0037, 0.5005, 0.481], ["Si", 0.976, 0.7349, 0.8029], ["Si", 0.0219, 0.9746, 0.8162], ["O", 0.3719, 0.8644, 0.5327], ["O", 0.0901, 0.2035, 0.863], ["O", 0.3319, 0.3215, 0.7068], ["O", 0.4929, 0.3167, 0.5371], ["O", 0.8998, 0.8724, 0.4538], ["O", 0.1228, 0.9165, 0.5151], ["O", 0.8479, 0.2835, 0.8254], ["O", 0.9205, 0.4789, 0.7778], ["O", 0.8046, 0.6966, 0.5848], ["O", 0.0106, 0.7712, 0.5613], ["O", 0.5627, 0.0967, 0.8352], ["O", 0.7524, 0.4641, 0.6644], ["Si", 0.766, 0.4797, 0.9176], ["Zr", 0.8881, 0.478, 0.8389], ["O", 0.1245, 0.7866, 0.8864], ["Si", 0.6438, 0.3901, 0.6427], ["Zr", 0.2302, 0.2521, 0.6457], ["Si", 0.2645, 0.5567, 0.6169], ["O", 0.2314, 0.3327, 0.8007], ["O", 0.5298, 0.8775, 0.8188], ["O", 0.7436, 0.5274, 0.532], ["Si", 0.7538, 0.5818, 0.6902], ["O", 0.9073, 0.308, 0.574], ["Si", 0.9059, 0.2012, 0.7898], ["O", 0.9819, 0.087, 0.5558], ["O", 0.8295, 0.186, 0.7503], ["O", 0.8273, 0.3691, 0.8934], ["O", 0.7, 0.2567, 0.6691], ["O", 0.9771, 0.5407, 0.5573], ["Si", 0.1007, 0.8623, 0.7437], ["Zr", 0.134, 0.1311, 0.9243], ["O", 0.4146, 0.9449, 0.6982], ["O", 0.6288, 0.4715, 0.9052], ["O", 0.74, 0.9496, 0.6212], ["O", 0.3972, 0.6085, 0.6186], ["O", 0.1618, 0.979, 0.9488], ["O", 0.2096, 0.1649, 0.4635], ["Zr", 0.1348, 0.1482, 0.5169], ["O", 0.4859, 0.6502, 0.8154], ["Si", 0.5368, 0.0078, 0.7975], ["Si", 0.4458, 0.4392, 0.517], ["O", 0.8649, 0.7133, 0.7741], ["O", 0.2244, 0.9258, 0.738], ["Zr", 0.9509, 0.7438, 0.8948], ["O", 0.5556, 0.7666, 0.495], ["Si", 0.1166, 0.3021, 0.8262], ["O", 0.7888, 0.8557, 0.5288], ["O", 0.2018, 0.6211, 0.6541], ["O", 0.6058, 0.5109, 0.6145], ["Zr", 0.8578, 0.4053, 0.5255], ["Zr", 0.1414, 0.4894, 0.5235], ["Si", 0.4284, 0.9278, 0.9295], ["O", 0.2357, 0.889, 0.5941], ["O", 0.0973, 0.7549, 0.7779], ["O", 0.7674, 0.6718, 0.4692], ["O", 0.7224, 0.2864, 0.5231], ["O", 0.8842, 0.5922, 0.7112], ["O", 0.5316, 0.0129, 0.9104], ["O", 0.6032, 0.1229, 0.5687], ["O", 0.3253, 0.9206, 0.8949], ["O", 0.5849, 0.0744, 0.6733], ["O", 0.8508, 0.3526, 0.4543], ["Zr", 0.3624, 0.9912, 0.5787], ["Zr", 0.942, 0.9303, 0.5239], ["O", 0.7928, 0.4644, 0.9651], ["O", 0.3823, 0.9846, 0.9718], ["Zr", 0.1748, 0.3509, 0.7387], ["O", 0.6306, 0.0323, 0.762], ["O", 0.3794, 0.3393, 0.4398], ["O", 0.6519, 0.3059, 0.6006], ["O", 0.9565, 0.7576, 0.9538], ["O", 0.3638, 0.8339, 0.4531], ["O", 0.5497, 0.2775, 0.7393], ["Si", 0.2252, 0.8634, 0.8649], ["O", 0.0945, 0.3193, 0.5237], ["O", 0.5738, 0.7184, 0.5803], ["O", 0.9304, 0.0863, 0.8217], ["O", 0.7056, 0.7026, 0.6716], ["O", 0.0401, 0.2531, 0.7839], ["Si", 0.4653, 0.3704, 0.714], ["O", 0.4089, 0.4032, 0.8962], ["O", 0.9507, 0.0503, 0.9059], ["O", 0.7413, 0.5512, 0.8077], ["O", 0.4989, 0.9943, 0.4829], ["O", 0.4065, 0.0223, 0.7756], ["O", 0.4508, 0.319, 0.9683], ["O", 0.7859, 0.9793, 0.9605], ["O", 0.9733, 0.6406, 0.6319], ["O", 0.2559, 0.4399, 0.9549], ["O", 0.6284, 0.6348, 0.9814], ["Si", 0.3468, 0.3447, 0.9358], ["Si", 0.9441, 0.6574, 0.5843], ["Zr", 0.0563, 0.6346, 0.6852], ["O", 0.1248, 0.6197, 0.9828], ["O", 0.8387, 0.5855, 0.8952], ["O", 0.5776, 0.2457, 0.8942], ["O", 0.1, 0.2064, 0.6091], ["O", 0.3067, 0.7942, 0.8321], ["O", 0.5528, 0.3984, 0.8327], ["Si", 0.4597, 0.0165, 0.6596], ["O", 0.0536, 0.8041, 0.7029], ["Si", 0.4521, 0.8599, 0.491], ["O", 0.2757, 0.1176, 0.5511], ["O", 0.1201, 0.5005, 0.7216], ["O", 0.743, 0.0913, 0.8897]]}, "definitions": "The barrier for holes is the channel's valence edge less the insulator's, and that for electrons is the insulator's conduction edge less the channel's. By our own rule, the glass's valence edge passes over one filled level for every 20 anions, which in oxides usually puts it 0.2 to 0.7 eV under the highest, and with nitrogen can put it further. Its conduction edge passes over up to as many empty levels that are spread over fewer than ten atoms.", "run_times": ["r²SCAN and HSE06 on the channel's crystal in our DFT code (8 atoms): 44 s on 16 vCPUs (Intel Xeon).", "melt, quench and vibrations of the glass with PET-MAD, 6 runs (105 atoms): 914 to 1,838 s each on 4 vCPUs (AMD EPYC, Intel Xeon).", "r²SCAN relaxation of the glass in our DFT code, 6 runs (105 atoms): 167 to 313 s each on 16 vCPUs (AMD EPYC).", "levels of the glass in our DFT code, once with HSE06 and twice with dielectric-dependent PBE0, 6 runs (105 atoms): 193 to 270 s each on 16 vCPUs (AMD EPYC).", "melt and quench of the insulator on the channel with PET-MAD, 10 runs (239 atoms): 1,004 to 1,331 s each on 16 vCPUs (AMD EPYC).", "r²SCAN relaxation of the stack in our DFT code, 10 runs (239 atoms): 202 to 715 s each on 16 vCPUs (AMD EPYC, Intel Xeon)."]}